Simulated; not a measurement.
{"formula": "FeTaSe4", "space_group": "P2/m", "property": "orbital make-up of the electronic states", "method": {"name": "r²SCAN+rVV10, with Löwdin's projections of the states", "program": "our DFT code", "known_error": "In our tests on 61 crystals, our DFT code and VASP agreed within 0.05 eV on a centre and 1 point on a share nine times in ten, but another choice of orbitals often changes a share by 10 to 60% of itself, and typically moves a centre by 0.1 eV, or by 0.3 for an early metal's d and 0.7 for a metal's p."}, "notes": ["Our DFT code projects the states on free atoms' orbitals, made orthogonal by Löwdin's method, and our own script averages over energy, so counts and shares are approximate.", "A shell's centre is the mean energy of the middle 80% of its filled states, over all its element's atoms, and its marks are the means around their 10% and 90% points. Its count includes its share of the bonds, so a formally empty shell has one too.", "Energies are from the Fermi level, and states are counted down to −12 eV, or −17 for Ta 5d and Se 4p. A shell may have gaps between its marks, so its centre is a mean and needn't be a level. Weight in a distant band can pull a mark far out, and the centre too.", "Densities of states are of both spins, and are converged to about 5%, except beside narrow peaks and in dips. Those at the Fermi level are averaged over about 0.1 eV, so beside a steep edge they take in its tail.", "The rest of the states lies in shells that aren't named, such as most elements' outer s, or in no orbital, as between the atoms. Most metals' empty p shells aren't projected on, so their neighbours' counts and shares take in part of that weight.", "These states are calculated without spin–orbit coupling, which would split Se 4p and Ta 5d.", "The remaining notes are on the crystal's structure and ground state.", "Without a U, r²SCAN+rVV10 can turn an insulating sulfide or selenide with moments into a metal, as r²SCAN did GaV₄S₈ in our tests, though most such metals had no gap in HSE06 either.", "r²SCAN+rVV10 can give a metal moments that are too large, or that the real one lacks, and can choose the wrong order."], "caution": "The crystal's structure or ground state is in some doubt; see the notes after the results.", "values": {"filled_shells": {"Fe 3d": {"electrons_per_atom": 6.2, "centre_eV": -4.41, "lower_mark_eV": -5.5, "upper_mark_eV": -1.6}, "Ta 5d": {"electrons_per_atom": 3.7, "centre_eV": null, "lower_mark_eV": null, "upper_mark_eV": -1.0}, "Se 4p": {"electrons_per_atom": 4.5, "centre_eV": -3.12, "lower_mark_eV": -5.3, "upper_mark_eV": -0.9}}, "states_at_the_fermi_level_per_eV_per_atom": 0.23, "mean_states_per_eV_per_atom_in_ranges_from_the_fermi_level": {"−1.5 to 0 eV": 0.47, "−0.3 to 0 eV": 0.32, "0 to 0.3 eV": 0.37, "0 to 1.5 eV": 0.7}, "shares_at_the_fermi_level_percent": {"Se 4p": 50, "Ta 5d": 34, "Fe 3d": 11, "the rest": 5}, "states_at_the_fermi_level_per_eV_per_atom_of_its_element": {"Fe 3d": 0.16, "Ta 5d": 0.46, "Se 4p": 0.17}}, "structure": {"cell": {"a": 6.239, "b": 3.558, "c": 6.031, "beta": 90.39}, "sites": [["Fe", "1a", 0, 0, 0], ["Ta", "1e", 0.5, 0.5, 0], ["Se", "2m", 0.3355, 0, 0.7408], ["Se", "2n", 0.1646, 0.5, 0.2428]], "relaxed_in": "r²SCAN+rVV10", "starting_structure": "a calculated one from the Alexandria database"}, "ground_state": {"method": "r²SCAN+rVV10", "program": "our DFT code", "energy_above_hull_meV_per_atom": 58, "magnetic_order": "antiferromagnetic"}, "notes_on_the_results": {"notes": ["Part of Ta 5d lies far down, among the s bands, which pull its lower mark down to −9.7 eV, and can pull its centre too, which comes out at −3.67 eV, so neither is given as a value.", "Within 1.5 eV of the Fermi level the density of states, per eV and atom and averaged over about 0.1 eV, is highest (1.06) at +1.25 eV. Within 1.5 eV of the Fermi level it is lowest (0.21) at +0.05 eV.", "The remaining notes are on the crystal's structure and ground state.", "The crystal's relaxation moved far from the starting structure.", "Another structure of this formula, one built by analogy with a form of TaRuTe₄, in space group Pmn2_1, lies 39 meV per atom below the crystal."]}, "run_times": {"this_property": ["Our DFT code, r²SCAN+rVV10 single point with density of states (12 atoms, 6×6×6 k-mesh, 11×11×11 k-mesh for the density of states, spin-polarised): 5.5 min on 16 vCPUs (Intel Xeon)."]}}